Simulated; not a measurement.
{"formula": "LaP3O9·3H2O", "space_group": "P-6", "property": "effective masses", "method": {"name": "r²SCAN without spin–orbit coupling or phonons, as the bare bands' conductivity masses, averaged over each edge's carriers at 300 K", "program": "The DFT code and BoltzTraP2 26.3.1"}, "notes": ["A carrier's mass is the harmonic mean over directions.", "The distance to the next band is the least at one k-point, among the states within 0.1 eV of the edge.", "Values are capped at 50 mₑ. A heavier mass is only rough, and the interpolation's noise can make it far too light.", "The remaining notes are on the crystal's structure and ground state.", "The gap in r²SCAN is typically 20 to 30% too narrow, by our tests."], "caution": "Some of these results are doubtful; see the notes after them.", "values": {"electron_mass_mₑ": "over 50", "electron_masses_by_direction_mₑ": {"in the ab plane": "over 50", "along c": "over 50"}, "electron_density_of_states_mass_mₑ": "over 50", "conduction_bottom_at": "A", "distance_to_the_next_conduction_band_eV": 0.0, "hole_mass_mₑ": 16, "hole_masses_by_direction_mₑ": {"in the ab plane": 17, "along c": 14}, "hole_density_of_states_mass_mₑ": 20, "effective_density_of_valence_states_at_300_K_per_cm3": 2.3e+21, "valence_top_at": "L", "distance_to_the_next_valence_band_eV": 0.08}, "structure": {"cell": {"a": 6.699, "c": 6.183}, "sites": [["La", "1a", 0, 0, 0], ["H", "6l", 0.0411, 0.497, 0.1233], ["P", "3k", 0.3877, 0.2807, 0.5], ["O", "3j", 0.0335, 0.4043, 0], ["O", "3k", 0.476, 0.0988, 0.5], ["O", "6l", 0.2687, 0.2636, 0.2921]], "relaxed_in": "r²SCAN", "starting_structure": "a measured one from the Crystallography Open Database"}, "ground_state": {"method": "r²SCAN", "program": "dft", "energy_above_hull_meV_per_atom": 32, "magnetic_order": "none"}, "notes_on_the_results": {"notes": ["The conduction band comes within 0.02 eV of its bottom at L too.", "Electrons, whose edge lies at A: 1000 mₑ in the ab plane and 79 along c, with a harmonic mean of 210. Their band comes within 0.02 eV of that edge at L, where the gap counts as direct. Their density-of-states mass, with all bands and valleys, is 57 mₑ. At the edge's own wavevector, the next band lies 0.03 eV higher. Among the states within 0.1 eV of the edge, that vertical distance falls to zero.", "HSE06 puts the conduction bottom at Γ, so the electrons' masses may differ from these.", "HSE06 puts the valence top at M, so the holes' masses may differ from these.", "With spin–orbit coupling the conduction bottom is at K, so the electrons' masses may differ from these."], "on_the_method": {"known_error": "We have no test on bands as narrow as its electrons' and holes', whose masses depend strongly on the functional, and whose real carriers often hop as small polarons."}}, "run_times": {"this_property": ["r²SCAN single point with band energies, 2 runs (22 atoms, 4×4×4 k-mesh): 11 s (bands at 1 k-point) and 20 s (bands at 32 k-points) on 4 vCPUs (AMD EPYC).", "r²SCAN single point with band energies, 3 runs (22 atoms, 4×4×4 k-mesh): from 17 s (bands at 113 k-points) to 25 s (bands at 320 k-points) on 16 vCPUs (AMD EPYC), summing to 65 s.", "BoltzTraP2, band interpolation and Boltzmann transport (22 atoms, 12 bands, 109 irreducible k-points): 6 s on 4 vCPUs (Intel Xeon).", "Together these used 20 vCPU-minutes."]}}